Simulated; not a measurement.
{"formula": "SrSn8", "space_group": "I4/mmm", "property": "optical response and colour of a metal", "method": {"name": "r²SCAN", "program": "dft", "known_error": "In our tests on 21 metals, its reflectance near 633 nm missed the measured one by 4 percentage points in the median, but by 19 to 28 in copper, TiN and AuAl₂, and in an earlier test by 38 in VN."}, "notes": ["The spectrum is that of independent particles, without local fields or spin–orbit coupling. The free electrons' damping isn't calculated, but taken as 0.1 eV. The transitions between bands are smeared by 0.1 eV, and their lifetimes, which would smooth peaks and dips, are left out.", "A reflectance is a flat surface's at normal incidence, and the colour is that of its mirror reflection in daylight. They and ε are means over polarisations. The film is free-standing and has that mean ε, and the sunlight is AM1.5G. The sphere is far smaller than the wavelength, and a value for a range is a mean over photon energy. The dip is the lowest clear local minimum from 390 to 750 nm, and its place is only rough.", "The lowest plasmon is taken as the first energy at which ε₁ rises through zero with an ε₂ under 2, or under 5 if that zero is sharp. The strongest peak of energy loss can lie far higher. Over 8 eV ε₁ often grazes zero, so the plasmon can be many eV wide, and another zero could have counted. Its energy hasn't been tested against measurement.", "The remaining notes are on the crystal's structure and ground state.", "r²SCAN puts grey tin, the reference for Sn, about 0.1 eV per atom too far below white tin, the metal (against the real difference in Mehl et al., arXiv:2010.07168). So a metal's formation energy can be about 0.1 eV too high for each Sn atom, as our fit to measured intermetallics also finds, with a wide scatter. That changes its energy above the hull only where elemental Sn is a competing phase."], "caution": "The crystal's structure or ground state is in some doubt; see the notes after the results.", "structure": {"cell": {"a": 11.093, "c": 4.196}, "sites": [["Sr", "2a", 0, 0, 0], ["Sn", "8h", 0.318, 0.318, 0], ["Sn", "8i", 0.3403, 0, 0]], "relaxed_in": "r²SCAN", "starting_structure": "a calculated one from the Alexandria database"}, "values": {"unscreened_plasma_energy_of_free_electrons_eV": 5.57, "least_unscreened_plasma_energy_over_polarisations_eV": 5.03, "polarisation_of_plasmon_and_onset": "along c", "lowest_plasmon_eV": 12.86, "interband_onset_eV": null, "reflectance_percent": {"450 nm": 78, "550 nm": 76, "633 nm": 75, "650 nm": 74}, "permittivity_at_633_nm": {"ε1": -23, "ε2": 36}, "dip_in_reflectance": {"wavelength_nm": 700, "reflectance_percent": 73}, "interband_ε2": {"0.5 eV": 130, "0.75 eV": 97, "1 eV": 76, "1.25 eV": 51, "1.5 eV": 43, "2 eV": 34, "3 eV": 12, "5 eV": 2.6}, "plasmonic_quality_−ε1/ε2_at_633_nm": 0.64, "colour_CIELAB": {"L*": 90, "a*": -1, "b*": -1, "C*": 2}, "sunlight_absorbed_by_an_opaque_piece_percent": 22, "daylight_through_a_10_nm_film_percent": 10, "width_of_hyperbolic_range_eV": 0.0, "absorption_of_a_small_sphere_in_water_um2_per_um3": {"400 to 700 nm": 6.8, "700 to 1350 nm": 2.4}, "mean_interband_ε2_from_800_to_2500_nm": 76}, "ground_state": {"method": "r²SCAN", "program": "dft", "energy_above_hull_meV_per_atom": 215, "magnetic_order": "none"}, "notes_on_the_results": {"notes": ["The free electrons' plasma energy is 5.57 eV (5.0 across c and 6.5 along c). The plasmon is given for light polarised along c, where the crystal conducts best. With the transitions between bands, the lowest plasmon lies at 12.86 eV, where that polarisation's ε₁ rises through zero and ε₂, with the free electrons' part, is 0.22.", "For light polarised along c, the ε₂ of the transitions between bands is already over 1 at 0.3 eV, the lowest energy that is looked at, so no onset is given. A clear window, in which it stays under 1 just above the plasmon, is looked for only where the plasmon lies under 5 eV.", "At 633 nm, depending on the polarisation, it reflects 76% across c and 72% along c, a contrast of 4 points.", "The absorption of a small sphere of it in water has no strong, clear peak between 0.5 and 5 eV, but rises to 84 μm² per μm³ by 5 eV. The sphere's plasmon needs ε₁ near −3.5 and a small ε₂.", "The remaining notes are on the crystal's structure and ground state.", "The crystal's relaxation moved far from the starting structure."]}, "run_times": {"this_property": ["r²SCAN single point with independent-particle optics (9 atoms, 375 k-points, 140 bands, k·p interpolation between the k-points): 2.1 min on 4 vCPUs (Intel Xeon)."]}}